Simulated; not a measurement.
{"what": "the Al 2p and O 1s XPS lines at a defect", "defect": "Al in place of Hf", "place": "3.1 Å from the electrode's outer plane at interface 1, in the orthorhombic Hf₀.₅Zr₀.₅O₂", "stack": "orthorhombic Hf₀.₅Zr₀.₅O₂ between TiN(111) electrodes with 5.6 more O per nm²", "series": ["XPS lines: Al in place of the oxide's cation, in a stack of orthorhombic Hf₀.₅Zr₀.₅O₂ between TiN(111) electrodes with 5.6 more O per nm², by its depth", "XPS lines: Al in place of the oxide's cation at the interface, for orthorhombic Hf₀.₅Zr₀.₅O₂ between electrodes, by the electrode"], "model": "The clean cell has 374 atoms and an area of 160 Å², with sides of 15.2 and 10.5 Å. It repeats the electrode and the oxide with no vacuum, so it's a shorted capacitor with two interfaces, whose outer planes of metal are 18.1 Å apart. The electrode is 7 atomic planes of rock-salt TiN(111), ending in Ti. It's strained by +1.6% and +1.3% in the plane, to fit the oxide, which has r²SCAN's lattice. The oxide has 9 O atoms beyond its formula for each interface. Its interior is polarised across the layers, from interface 2 towards interface 1, and its planes of Hf and Zr alternate. From interface 1 to 2, its planes of 12 cations have 20, 24, 25, 24, 24, 24 and 21 O atoms before, between and after them. The oxide's first layer at interface 1 is polarised the other way, which makes a head-to-head wall about 5 Å in, with an extra O atom. The learned potential PET-MAD annealed its faces from 2200 K, with springs that kept the electrode whole and the layers from mixing. r²SCAN took the lowest of 3 such stacks, tried 14 local disturbances on it (none of the last round lowered it by over 0.06 eV), and relaxed its atoms and period. It is one model, and a real interface has many structures. The Zr atoms at the head-to-head wall can trap electrons, which then count in the charge state of a defect beside them.", "method": "XPS binding energies by ΔSCF in VASP 6.6.1, with plane waves to 420 eV and PAW potentials, in the meta-GGA r²SCAN, the meta-GGA LAK and the GGA PBEsol, each self-consistent. A binding energy is the total energy with one core electron taken from one atom, less the ground state's, with the atoms held. The valence electrons relax about the hole. The hole is spherical and has no spin, and the other core electrons are frozen, so there are no multiplets, spin–orbit splittings, satellites or widths. The structures were relaxed beforehand in our DFT code's r²SCAN. The runs have the one k-point (¼, ¼, 0), 0.2 eV of Gaussian smearing and no spin. The electron goes to the Fermi level, so the cell stays neutral. The hole's periodic images are removed by this study's own model of a Gaussian charge between grounded plates, with the oxide's calculated optical permittivity. The metal's electrons screen the hole, partly on its own atom, whose gain is counted in the bands within about 1 eV of the Fermi level. Holes are made only in the metal and within about 5.5 Å of it, since in so small a cell a further one and its images can pull the oxide's conduction band down to the Fermi level. The defect has the lowest form that a search found near its site, from starts that were built by rule or proposed by learned potentials. It's named as it was built, and its bonds show what it became. Only a few of the added and near atoms have a hole. Most near ones were picked for a bond to an added atom or for the largest change of their potential in our DFT code, so they aren't typical. The Fermi level sets its charge. Its own images are removed by that model too, with the static permittivity and a charge that is fitted to the far atoms' levels. The PAW files are Al_GW, Hf_sv_GW, N, O, Ti_sv and Zr_sv. Where mixing didn't settle, a run went on by direct minimisation, and any error from FEXCP is that first try's.", "known_errors": "Against measurements, this study's HSE06 values (r²SCAN's at metals) were off on average by 0.32 eV (28.4%) in 55 shifts of atoms at interfaces or defects (with the right sign in 50 of the 51 of 0.3 eV or more), 0.33 eV (12.1%) in 16 shifts between layers (with the right sign in 16 of the 16 of 0.3 eV or more) and 0.42 eV (42% of a typical shift of 1 eV) in 38 lines counted from another element's or from a metal's Fermi level. Our marks are 25% with nine right signs in ten for each of the first two groups, and 0.5 eV for the third. By those, the first misses. Without GeO₂'s values, whose miss led us to change Ge's PAW file, the first group was 0.29 eV (26.6%) off, and the first misses. 49 more measured values have no calculated one. A measured peak's assignment to a bonding is itself often inferred, and some were measured on another shell, as Ga's and Ge's 3d. Of the shifts in the first two groups, O's 12 were 0.50 eV (32.1%) off. As a test of the frozen core, HSE06's shifts between gas molecules were set against all-electron ΔSCF in PySCF: Al 2p was, on average over 2 shifts, 0.15 eV (12%) off; O 1s was, on average over 15 shifts, 0.02 eV (1%) off. The oxide's binding energies include this model's interface dipole, and are probably too high: against 18 measurements, such stacks' barriers for electrons in our DFT code's HSE06 were 0.8 eV off on average (25%) with oxidised interfaces and 1.3 eV (42%) with stoichiometric ones, mostly too low. In r²SCAN, in two stacks on Ru, a 4 × 4 mesh of k-points lowered the metal's line by 0.12 to 0.13 eV, which can be most of a metal atom's shift, and six of the oxide's by up to 0.06 eV (6% of a shift of 1 eV). In four stacks, twice the area moved eight of the oxide's lines by −0.07 to +0.12 eV. It raised most those whose hole draws part of an electron into the oxide, as happens where the barrier is low. ", "notes": ["The oxide's first layer at interface 1 is polarised the other way, which makes a head-to-head wall about 5 Å in, with an extra O atom. The Zr atoms at the head-to-head wall can trap electrons, which then count in the charge state of a defect beside them.", "No value is given where the hole and its periodic images pull an empty level of the oxide down to the Fermi level, and so draw electrons from the metal, which sudden photoemission need not do. That is so in r²SCAN, LAK and PBEsol for O186 in the clean stack, O174 in the clean stack, O165 in the clean stack, Al375 with the defect and O165 with the defect."], "conventions": "A shift is positive where the binding energy is higher, and counts from a layer's mean line in the clean stack: O 1s from that of the orthorhombic Hf₀.₅Zr₀.₅O₂. A mean line is that of the layer's regular inner atoms, with their mean initial state and the mean screening of up to three of them. In the oxide they are those 3 to 5.5 Å from the metal, which screens them more than it would a thick film, and so unevenly that this zero is uncertain by a few tenths of an eV. A shift's initial-state part is that of the core's Kohn–Sham level in the ground state, and its final-state part is the rest, which comes from how the hole is screened. Each binding energy is calculated as a difference from the same line in a gas, and put on an absolute scale by the measured Al 2p at 79.33 eV in Al(C₅H₇O₂)₃ (as given in Schaaf, Lawrence Berkeley Laboratory preprint LBL-4176, 1975, on an old scale that is probably about 0.2 eV low) and O 1s at 539.9 eV in H₂O (as given in Huang, J. Chem. Theory Comput., 20, 7990, 2024). A shift uses no measured value. Bader charges are our DFT code's, in r²SCAN, without the hole. Atoms keep their numbers in the clean stack. A depth counts from the plane that divides two layers, which an interface's own atoms can lie on either side of. Added atoms follow the last. A change is an atom's binding energy with the defect, less its own in the clean stack. Places in Å count from the defect's centre, with z across the layers.", "mean_lines_of_the_clean_stack": [{"line": "O 1s", "layer": "orthorhombic Hf₀.₅Zr₀.₅O₂", "inner_atoms": 49, "of_which_a_hole_counts_in_the_mean": 1, "shift_eV": "the zero", "O 1s binding energy from the Fermi level, eV": {"r²SCAN": 531.78, "LAK": 531.75, "PBEsol": 531.77}, "standard_deviation_of_their_initial_state_shifts_in_PBEsol_eV": 0.37, "part of the line that is screening by the other layers, in the continuum model, eV": -0.31}], "the_same_atoms_in_the_clean_stack": [{"atom": "O165", "place": "3.8 Å into the orthorhombic Hf₀.₅Zr₀.₅O₂ from the electrode's outer plane at interface 1", "bonds_angstrom": {"Hf163": 2.102, "Zr190": 2.126, "Hf154": 2.141, "Zr199": 2.22}, "bader_charge": -1.36}, {"atom": "O150", "place": "1.5 Å outside the electrode's outer plane at interface 1", "bonds_angstrom": {"Hf162": 2.104, "Ti136": 2.159, "Ti132": 2.31, "Hf163": 2.339, "Ti133": 2.392}, "bader_charge": -1.45, "O 1s shift, eV": {"r²SCAN": 0.16, "LAK": 0.21, "PBEsol": 0.14}, "parts_of_PBEsol's_shift_eV": {"initial_state": 0.61, "final_state": -0.47}, "O 1s binding energy from the Fermi level, eV": {"r²SCAN": 531.94, "LAK": 531.96, "PBEsol": 531.91}}], "with_the_defect": [{"place": "3.1 Å into the orthorhombic Hf₀.₅Zr₀.₅O₂ from the electrode's outer plane at interface 1", "new_bonds_angstrom": {"O165–Al375": 1.94, "O167–Al375": 1.9, "O185–Al375": 1.96, "O186–Al375": 1.89, "O365–Al375": 1.83}, "atoms_with_a_hole": [{"atom": "Al375", "which": "added", "place": "3.1 Å into the orthorhombic Hf₀.₅Zr₀.₅O₂ from the electrode's outer plane at interface 1", "bonds_angstrom": {"O365": 1.827, "O186": 1.892, "O167": 1.901, "O165": 1.942, "O185": 1.959}, "bader_charge": 2.58}, {"atom": "O165", "which": "bonded to the added Al", "place": "3.6 Å into the orthorhombic Hf₀.₅Zr₀.₅O₂ from the electrode's outer plane at interface 1", "bonds_angstrom": {"Al375": 1.942, "Zr190": 2.113, "Hf154": 2.157, "Zr199": 2.339}, "bader_charge": -1.45}, {"atom": "O150", "which": "3.1 Å from the defect's centre", "place": "1.2 Å outside the electrode's outer plane at interface 1", "bonds_angstrom": {"Hf162": 2.03, "Ti133": 2.116, "Ti136": 2.135, "Ti132": 2.154}, "bader_charge": -1.39, "O 1s shift, eV": {"r²SCAN": -0.35, "LAK": -0.3, "PBEsol": -0.31}, "parts_of_PBEsol's_shift_eV": {"initial_state": 0.04, "final_state": -0.35}, "O 1s binding energy from the Fermi level, eV": {"r²SCAN": 531.43, "LAK": 531.45, "PBEsol": 531.46}, "change_eV": {"r²SCAN": -0.51, "LAK": -0.51, "PBEsol": -0.46}, "parts_of_PBEsol's_change_eV": {"initial_state": -0.57, "final_state": 0.11}}], "near_atoms_angstrom": {"Al375": [0.0, 0.0, 0.0], "O365": [0.01, -0.55, -1.74], "O186": [-1.3, -1.24, 0.58], "O167": [1.35, -1.24, 0.51], "O165": [1.31, 1.33, 0.53], "O185": [-1.1, 1.39, 0.84], "Zr197": [0.16, -2.31, 1.93], "Zr190": [2.35, 0.14, 1.94], "O150": [-1.51, 1.86, -1.91], "Zr198": [-2.22, -0.12, 2.18], "O362": [1.62, 1.95, -1.95], "Ti136": [0.04, 0.99, -3.09], "Zr199": [0.14, 2.87, 1.85], "Hf162": [-2.63, 2.42, -0.31], "O201": [1.14, 1.44, 3.16], "O360": [-3.16, -1.03, -1.61], "O172": [-3.49, 0.92, 0.82]}, "PBEsol's initial-state changes of the near atoms' lines, with no hole, eV": {"O365 1s": -0.19, "O186 1s": -0.35, "O167 1s": -0.24, "O165 1s": -0.37, "O185 1s": -0.2, "Zr197 3d": -0.22, "Zr190 3d": -0.15, "O150 1s": -0.57, "Zr198 3d": -0.13, "O362 1s": -0.3, "Ti136 2p": 0.21, "Zr199 3d": 0.15, "Hf162 4f": -0.14, "O201 1s": 0.02, "O360 1s": -0.02, "O172 1s": 0.06}}], "median minutes for one hole on 32 CPUs, with each functional starting from the last one's orbitals": {"PBEsol": 26.8, "r²SCAN": 18.4, "LAK": 21.0}, "run_times": ["single points of the ground state in VASP, in PBEsol, then r²SCAN, then LAK, 2 runs (374 atoms): 3,305 to 4,543 s each on 32 vCPUs (AMD EPYC).", "single points with a core hole in VASP, in PBEsol, then r²SCAN, then LAK, 8 runs (374 atoms): 2,903 to 10,112 s each on 32 vCPUs (AMD EPYC, Intel Xeon)."]}